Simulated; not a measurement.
{"step": "a step that breaks Si205–Si211 and F284–H285 and forms Si205–H285, Si211–H285 and Si218–F284, which the search gave in place of Si–Si + HF → Si–F + H–Si", "site": "a vacancy of O", "place": "2.3 Å into the amorphous SiO₂ from interface 1, the Si face, (0001), of 4H-SiC under nitrided SiO₂", "stack": "nitrided SiO₂ on the polar faces of 4H-SiC", "model": "The clean cell has 283 atoms and is 11.1 × 11.1 Å in the plane. It repeats 15 Å of 4H-SiC and 12 Å of amorphous SiO₂, with no vacuum. In the plane the 4H-SiC has r²SCAN's lattice constant (a = 3.078 Å). The film is one small, fully bonded network of about 2.3 g/cm³, which stands in for the glass. It has five N atoms near interface 1, but its band edges and permittivity are taken as the pure oxide's. Interface 1 has six Si–O and five Si–N bonds to the film, with one C adatom on three Si. Interface 2 has three C–Si and three C–O bonds to the film, with eight threefold N atoms in place of C. The cell is one of 48 networks that were annealed by switching bonds under a model of springs, with three H atoms on chosen sorts of site. The learned potential PET-MAD relaxed the lowest, and r²SCAN chose among eight for a low energy, a clean gap, a small field in the channel and a usual density. The cell was aged until 47 anneals and pushes with PET-MAD proposed nothing that r²SCAN put 0.01 eV lower. r²SCAN then relaxed its atoms and its period. A real interface has many local structures, and this is only one.", "method": "Plane-wave PAW DFT in our DFT code, with waves that fade out about a cutoff of 510 eV and end at 561, the one k-point (¼, ¼, ¼) and 0.01 eV of Gaussian smearing. A model of springs sketched routes for this step, with its possible partners and the sides from which they meet. PET-MAD and another learned potential followed those, and proposed 4 routes. The meta-GGA r²SCAN took a single point at each one's top, and relaxed the ends of each, with all atoms free in a fixed lattice. It ran a climbing-image nudged elastic band of five inner images on 3 of them, and the one with about the lowest top is given, with a preference for the named bonds and for low ends. The screened hybrid HSE06 then relaxed that route's ends and band again. The values in the double range-separated hybrid HISS are single points on HSE06's structures. The values in r²SCAN+rVV10 and the GGA RPBE are single points on r²SCAN's structures. The periodic images of each stage's fitted dipole are removed by this study's own model of layered dielectrics. Every functional's start, top and end were solved with a search for lower electronic states. This is one step at one site of one model, and another mechanism can be lower. The energies have no vibrations, tunnelling or temperature.", "known_errors": "Against 10 measured activation energies of H₂'s reaction with dangling bonds and of the H's loss, with zero-point terms, HSE06 was 0.35 eV off on average (16% of their size). That missed our marks, but beat predicting no change between like cases. The others' mean misses were: HISS 0.36 eV (17%), r²SCAN 0.39 eV (18%). At the Si and Ge of a channel, its barriers counted from H₂ in the gas were on average 0.33 eV too low (21%), and its energies to free an H atom 0.48 eV too high (18%). Some of the measured barriers count from H₂ dissolved in the oxide, which could move that first error by 0.1 eV (6%) either way. Those are all in Si, SiGe, SiC or SiO₂, and no other material's, passivant's or step's energy was checked. In 162 cases drawn at random, a wider search from another seed found a top over 0.1 eV lower in r²SCAN for 11, by up to 1.05 eV (65% of its barrier). In 124 cases, VASP's r²SCAN barrier on the same structures differed by 0.01 eV on average (0.9%). A site alone was relaxed once from the clean stack's structure, with no search for lower forms. ", "notes": ["The path was begun for the named step, so a more direct one between these ends can be much lower.", "In HSE06 and r²SCAN the step between the relaxed ends differs from its name, as Si211–H285 also forms, Si218–F284 also forms and Si211–F284 is parted at both ends."], "conventions": "The reaction energy is the end's less the start's. Each is this route's own local minimum, with the reactants or the products side by side, and their lowest form can lie well under it. Atoms keep their numbers in the clean stack, but for added ones and the site's own H, which follow those, and z runs across the layers. Each near atom is given in one periodic image, so a bond may cross the cell's edge. An IAO charge is an atom's charge in our DFT code's intrinsic atomic orbitals.", "bonds_in_HSE06": {"broken": ["Si205–Si211", "F284–H285"], "formed": ["Si205–H285", "Si211–H285", "Si218–F284"]}, "barrier_eV": {"HSE06": 1.55, "HISS": 1.59, "r²SCAN": 1.57, "r²SCAN+rVV10": 1.59, "RPBE": 1.68}, "reverse_barrier_eV": {"HSE06": 1.35, "HISS": 1.55, "r²SCAN": 1.42, "r²SCAN+rVV10": 1.41, "RPBE": 1.19}, "reaction_energy_eV": {"HSE06": 0.21, "HISS": 0.04, "r²SCAN": 0.15, "r²SCAN+rVV10": 0.18, "RPBE": 0.48}, "eV over the neutral site alone and HF in the gas": {"start": {"HSE06": 0.28, "HISS": 0.21, "r²SCAN": 0.03, "r²SCAN+rVV10": -0.15, "RPBE": 0.75}, "top": {"HSE06": 1.83, "HISS": 1.8, "r²SCAN": 1.6, "r²SCAN+rVV10": 1.44, "RPBE": 2.43}, "end": {"HSE06": 0.49, "HISS": 0.25, "r²SCAN": 0.18, "r²SCAN+rVV10": 0.03, "RPBE": 1.23}}, "agreement_of_the_functionals": {"spread_of_the_barrier": "0.13 eV, or 8% of HSE06's barrier", "all_give_the_reaction_energy_one_sign": true}, "paths": {"HSE06": {"distance_along_it_angstrom": [0.0, 0.75, 1.74, 2.68, 3.52, 4.41, 5.13], "uncorrected_energy_eV": [0.0, 0.12, 0.72, 1.33, 1.56, 0.35, 0.24], "lengths_angstrom": {"Si205–Si211": [2.33, 2.34, 2.37, 2.41, 2.51, 2.81, 2.86], "Si205–H285": [3.11, 3.03, 2.57, 2.18, 1.92, 1.58, 1.58], "Si211–F284": [4.55, 4.28, 3.76, 3.22, 2.83, 3.03, 3.25], "Si211–H285": [3.79, 3.56, 2.94, 2.4, 1.97, 1.6, 1.59], "Si218–F284": [3.71, 3.4, 2.96, 2.46, 1.93, 1.66, 1.64], "F284–H285": [0.94, 0.94, 0.93, 0.95, 1.07, 2.01, 2.33]}}, "r²SCAN": {"distance_along_it_angstrom": [0.0, 0.93, 2.32, 2.66, 3.47, 4.48, 5.44], "uncorrected_energy_eV": [0.0, 0.19, 1.14, 1.34, 1.57, 0.28, 0.18], "lengths_angstrom": {"Si205–Si211": [2.34, 2.35, 2.4, 2.42, 2.5, 2.84, 2.87], "Si205–H285": [3.1, 2.97, 2.32, 2.19, 1.94, 1.58, 1.58], "Si211–F284": [4.59, 4.23, 3.47, 3.26, 2.86, 3.07, 3.26], "Si211–H285": [3.8, 3.49, 2.6, 2.41, 2.01, 1.6, 1.59], "Si218–F284": [3.75, 3.35, 2.75, 2.55, 2.02, 1.67, 1.64], "F284–H285": [0.94, 0.94, 0.94, 0.95, 1.05, 2.07, 2.33]}}}, "hydrogen's_vibrations_in_r²SCAN": {"moving_atoms_with_all_others_held": ["H285"], "harmonic_modes_per_cm": {"start": [547, 673, 3571], "top": [873, 1198, 1703], "end": [937, 1357, 2103]}, "note": "The top's unstable mode needs atoms that are held here, so it isn't among these, and the top's zero-point term keeps a mode too many.", "zero_point_energy_to_add_eV": {"barrier": {"H": -0.063, "D": -0.045}, "reverse_barrier": {"H": -0.039, "D": -0.027}, "reaction_energy": {"H": -0.024, "D": -0.017}}}, "rates": {"about": "Estimates as (kT/h) exp(−barrier/kT), with any zero-point term above, and with no entropy or tunnelling. They are for atoms that already lie as at that end, so the supply of a reactant isn't in them. A barrier under 0.15 eV has none, nor has a path with no top between its ends, or an end that is held or that lies over a dip. The isotope ratio is from the harmonic partition functions of the modes above. An error of 0.1 eV is a factor of 18 at 125 °C, and of 6 at 400 °C.", "forward at 125 °C": {"log10_per_second": {"HSE06": -5.9, "HISS": -6.4, "r²SCAN": -6.2, "r²SCAN+rVV10": -6.4, "RPBE": -7.5}, "spread_in_decades": 1.6, "rate_over_that_with_D_for_every_moving_H": 1.9}, "forward at 400 °C": {"log10_per_second": {"HSE06": 2.0, "HISS": 1.7, "r²SCAN": 1.9, "r²SCAN+rVV10": 1.7, "RPBE": 1.0}, "spread_in_decades": 1.0, "rate_over_that_with_D_for_every_moving_H": 1.5}, "reverse at 125 °C": {"log10_per_second": {"HSE06": -3.7, "HISS": -6.2, "r²SCAN": -4.6, "r²SCAN+rVV10": -4.4, "RPBE": -1.7}, "spread_in_decades": 4.5, "rate_over_that_with_D_for_every_moving_H": 1.4}, "reverse at 400 °C": {"log10_per_second": {"HSE06": 3.3, "HISS": 1.8, "r²SCAN": 2.8, "r²SCAN+rVV10": 2.9, "RPBE": 4.5}, "spread_in_decades": 2.7, "rate_over_that_with_D_for_every_moving_H": 1.2}}, "electrons_in_HSE06": {"gap of 4H-SiC, eV": 3.13, "start": {"iao_charges": {"F284": -0.47, "H285": 0.46, "Si205": 1.17, "Si211": 1.28}, "localised orbitals over the valence edge of 4H-SiC": [{"eV": -0.35, "spin": "both", "filling": 1.0, "largest_shares": {"N189": 0.15, "Si205": 0.14, "Si211": 0.14, "N186": 0.09}}]}, "top": {"iao_charges": {"F284": -0.44, "H285": 0.28, "Si205": 1.25, "Si211": 1.36}}, "end": {"iao_charges": {"F284": -0.57, "H285": -0.21, "Si205": 1.54, "Si211": 1.63}}}, "ends_in_HSE06": {"start": [{"atom": "F284", "bonds_angstrom": {"H285": 0.936}}, {"atom": "H285", "bonds_angstrom": {"F284": 0.936}}, {"atom": "Si205", "bonds_angstrom": {"O273": 1.628, "N186": 1.751, "N185": 1.752, "Si211": 2.334}, "bond_angles_degrees": [89.4, 103.4, 110.8, 115.9, 116.1, 117.6]}, {"atom": "Si211", "bonds_angstrom": {"O234": 1.648, "O282": 1.667, "N189": 1.763, "Si205": 2.334}, "bond_angles_degrees": [89.3, 98.9, 105.3, 115.8, 118.8, 127.5]}], "end": [{"atom": "F284", "bonds_angstrom": {"Si218": 1.638}}, {"atom": "H285", "bonds_angstrom": {"Si205": 1.58, "Si211": 1.59}, "bond_angles_degrees": [128.8]}, {"atom": "Si205", "bonds_angstrom": {"H285": 1.58, "O273": 1.585, "N186": 1.705, "N185": 1.711}, "bond_angles_degrees": [88.7, 97.9, 102.4, 114.4, 119.4, 122.8]}, {"atom": "Si211", "bonds_angstrom": {"O234": 1.58, "H285": 1.59, "O282": 1.622, "N189": 1.713}, "bond_angles_degrees": [93.4, 97.0, 101.0, 112.7, 115.9, 127.0]}]}, "near_atoms_in_HSE06_angstrom": {"start": {"H285": [-2.0, 0.14, 0.78], "F284": [-2.19, 0.5, 1.63], "Si205": [-0.07, 0.8, -1.57], "Si211": [0.92, -1.28, -1.18], "O273": [-0.69, 1.59, -0.29], "O234": [1.48, -1.87, 0.25], "Si218": [1.04, -1.33, 1.74], "O231": [1.71, 0.17, 1.78], "O226": [-2.51, -0.99, -0.53], "O282": [-0.37, -2.26, -1.58], "O238": [2.8, 0.73, -0.48], "O246": [-0.57, -1.62, 1.82], "N186": [-1.24, 0.02, -2.63], "Si210": [-1.75, -1.44, -1.88], "Si209": [-0.64, 2.62, 0.95], "O262": [0.02, 2.1, 2.36], "Si190": [2.81, 1.14, 1.07], "N185": [1.14, 1.66, -2.5], "N189": [2.07, -0.95, -2.47], "Si195": [2.54, 0.7, -2.06], "O258": [-2.08, 3.12, 1.36], "O235": [1.6, -2.03, 3.08], "Si215": [-1.91, -2.32, 2.46], "Si193": [-3.86, -1.49, 0.25], "O247": [-3.27, -2.1, 1.61], "Si179": [-1.04, -0.17, -4.34], "O251": [-2.18, 2.99, -2.69], "O263": [-4.77, -0.17, 0.47], "Si172": [1.1, 1.98, -4.23], "H182": [1.11, -4.46, -2.03], "O279": [-4.64, 0.7, 2.94]}, "top, those over 0.1 Å from the start": {"H285": [0.0, 0.0, 0.0], "F284": [-0.31, -0.01, 1.03], "Si205": [-0.13, 0.96, -1.66], "O273": [-0.69, 1.9, -0.47], "Si218": [0.97, -1.25, 1.77], "O231": [1.89, 0.16, 1.91], "O246": [-0.49, -2.04, 2.0], "O258": [-2.14, 2.93, 1.37], "Si215": [-1.91, -2.52, 2.5], "O279": [-4.5, 0.73, 2.8]}, "end, those over 0.1 Å from the start": {"H285": [0.44, -0.01, -0.78], "F284": [-0.34, -0.04, 1.41], "Si205": [-0.22, 1.1, -1.7], "Si211": [1.04, -1.42, -1.2], "O273": [-0.73, 1.83, -0.39], "Si218": [0.81, -1.17, 1.74], "O231": [1.96, 0.14, 1.86], "O282": [-0.31, -2.2, -1.65], "O246": [-0.51, -2.29, 1.77], "O262": [0.06, 2.21, 2.42], "O258": [-2.14, 2.93, 1.41], "O235": [1.41, -1.82, 3.13], "Si215": [-1.9, -2.65, 2.44], "Si193": [-3.77, -1.56, 0.26], "O263": [-4.74, -0.27, 0.41], "O279": [-4.42, 0.82, 2.72]}}, "other_routes_in_r²SCAN": ["Its top lies 0.00 eV over the given one's, and in it Si195–H285 also forms.", "Its top lies 0.05 eV over the given one's, and in it Si195–H285 also forms."], "run_times": ["r²SCAN relaxation in our DFT code (283 atoms): 42 s on 16 vCPUs (AMD EPYC).", "r²SCAN single point with a search for lower states in our DFT code (283 atoms): 96 s on 16 vCPUs (AMD EPYC).", "sketches of the reaction's routes from a model of springs: 3 s on 2 vCPUs (Intel Xeon).", "searches for saddles and their ends with a learned potential, and not DFT (284 atoms): 115 s on one shared H100.", "r²SCAN single point in our DFT code, 4 runs (284 atoms): 39 to 95 s each on 16 vCPUs (AMD EPYC, Intel Xeon, Intel Xeon 6975P-C).", "r²SCAN relaxation of a reaction's end in our DFT code, 2 runs (284 atoms): 138 to 148 s each on 16 vCPUs (AMD EPYC, Intel Xeon).", "search of the reaction's routes with the learned potential PET-MAD (284 atoms): 1,107 s on 16 vCPUs (AMD EPYC).", "r²SCAN relaxation of a reaction's end in our DFT code, 7 runs (282 to 284 atoms): 10 to 11 s each on one H100.", "r²SCAN elastic band in our DFT code, 3 runs (284 atoms): 37 to 53 s each on one H100.", "r²SCAN single point with a search for lower states in our DFT code, 4 runs (282 to 284 atoms): 11 to 12 s each on one H100.", "HSE06 relaxation in our DFT code (283 atoms): 272 s on 16 vCPUs (AMD EPYC).", "HSE06 single point with a search for lower states in our DFT code, 5 runs (282 to 284 atoms): 30 to 34 s each on one H100.", "HSE06 relaxation of a reaction's end in our DFT code, 3 runs (282 to 284 atoms): 14 s each on one H100.", "HSE06 elastic band in our DFT code (284 atoms): 78 s on one H100.", "HISS single point with a search for lower states in our DFT code, 4 runs (282 to 284 atoms): 46 to 49 s each on one H100.", "HISS single point with a search for lower states in our DFT code (283 atoms): 56 s on one H200.", "RPBE single point with a search for lower states in our DFT code, 4 runs (282 to 284 atoms): 10 to 11 s each on one H100.", "RPBE single point with a search for lower states in our DFT code (283 atoms): 116 s on 16 vCPUs (AMD EPYC).", "r²SCAN+rVV10 single point with a search for lower states in our DFT code, 4 runs (282 to 284 atoms): 11 s each on one H100.", "r²SCAN+rVV10 single point with a search for lower states in our DFT code (283 atoms): 126 s on 16 vCPUs (AMD EPYC).", "r²SCAN displacements of hydrogen in our DFT code, 3 runs (284 atoms): 202 to 206 s each on 16 vCPUs (Intel Xeon 6975P-C)."]}